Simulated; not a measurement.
{"formula": "MgCd3Te4", "space_group": "Amm2", "property": "point defect", "of": {"defect": "Li on Mg's site"}, "method": {"name": "r²SCAN+rVV10 supercell at one k-point, searched from several starting structures in PBEsol, corrected for its size, and set against HSE06's band edges", "program": "VASP 6.6.1, with our DFT code for the band edges and the permittivity, and pydefect 0.10.1 for the correction", "known_error": "Twenty-four acceptors' levels were 0.26 eV from measured ones on average, and mostly too deep; formation energies were 0.5 eV off for Schottky and Frenkel pairs, nearly all in halides, and a like calculation of neutral oxygen vacancies was 0.8 eV off."}, "notes": ["Charges from +1 to −1 were calculated, in a supercell of 48 atoms whose images lie 12.2 Å apart. There, at one mean-value k-point, away from Γ, VASP relaxed eight defect structures with PBEsol, and then, with r²SCAN+rVV10, the best at each charge that the defect held. A relaxation stops, often at its first step in the second functional, once it is predicted to gain under 4 meV more in the first or 8 meV in the second, and that gain is counted. One that runs out of steps may have up to 50 meV left. The size correction (after Kumagai and Oba) uses a static permittivity of 9.5.", "Only the nearest neighbours are listed, so longer bonds may be left out.", "The remaining notes are on the crystal's structure and ground state.", "The gap in r²SCAN+rVV10 is typically 20 to 30% too narrow, by our tests.", "With spin–orbit coupling a gap in r²SCAN+rVV10 is usually too narrow, so it needn't be nearer the real one than the gap without."], "structure": {"cell": {"a": 4.596, "b": 9.184, "c": 12.992}, "sites": [["Mg", "2a", 0, 0, 0], ["Cd", "2a", 0, 0, 0.498], ["Cd", "4e", 0.5, 0.2488, 0.249], ["Te", "2b", 0.5, 0, 0.1212], ["Te", "2b", 0.5, 0, 0.6239], ["Te", "4d", 0, 0.247, 0.8752]], "relaxed_in": "r²SCAN+rVV10", "starting_structure": "a calculated one, made by putting other elements into a structure from the Materials Project or the Crystallography Open Database and relaxing it with the learned potential PET-OMat"}, "values": {"host_band_gap_eV": 1.92, "stable_charges": [0, -1], "transition_levels": [{"charges": "0/-1", "above_valence_band_eV": 0.07, "below_conduction_band_eV": 1.85, "kind": "shallow acceptor"}], "formation_energy_with_fermi_level_at_valence_band_top_eV": {"+1": 1.31, "0": 1.09, "-1": 1.16}, "formation_energy_with_fermi_level_in_mid_gap_eV": 0.2, "growth_for_these_energies": {"favours_the_defect": "most", "chemical_potentials_from_elements_at_0_K_eV": {"Li": -1.72, "Mg": -1.97}, "in_equilibrium_with": ["solid CdTe from the Materials Project", "solid Li₂Te from the Materials Project", "solid MgTe₂ from the Materials Project"]}}, "ground_state": {"method": "r²SCAN+rVV10", "program": "our DFT code", "energy_above_hull_meV_per_atom": 2, "magnetic_order": "none"}, "notes_on_the_results": {"notes": ["Aligned by the mean electrostatic potential, HSE06's valence-band top lies 0.23 eV below r²SCAN+rVV10's, and its conduction-band bottom 0.16 eV above r²SCAN+rVV10's, whose gap is 1.52 eV with the supercell's settings. These values leave out spin–orbit coupling, which narrows the ground state's gap by 0.25 eV. Unless it is said below, a deep level stays put while those edges move, so its depth changes by that edge's shift.", "The level (0/−1) is shallow: no deeper state of its hole was found by a search that began in PBEsol, and a hydrogen-like model with a calculated band mass of 0.44 free-electron masses binds it by roughly 0.067 eV. No positive state was found to be stable in the gap (though the crossing (+1/−1) lies only 0.08 eV inside the valence band).", "At a charge of −1, it has 4 Te at 2.72 Å, where Mg had 4 Te at 2.79 Å.", "At a charge of +1 it or the atoms near it can rearrange, but the best such structure that was found misses being stable by 0.22 eV where it comes nearest: it has 4 Te at 2.61 to 2.77 Å, where Mg had 4 Te at 2.79 Å, and lies 0.5 Å off the site, and 2 Te atoms have moved 0.9 Å off their sites.", "These energies put the crystal 2 meV per atom above its competing phases of other formulas, which is within the functional's error, so it is taken as level with them, which narrows the chemical potentials' range or fixes them.", "With the Fermi level less than 0.76 eV below the conduction-band bottom its energy is below zero, so it would form until it had pushed the Fermi level back."]}, "run_times": {"this_property": ["Our DFT code, r²SCAN single point, 2 runs (8 atoms): 6 s (32 k-points) and 13 s (128 k-points) on 4 vCPUs (AMD EPYC).", "Our DFT code, r²SCAN single point with band energies, 3 runs (8 atoms): from 6 s (32 k-points, bands at 10 k-points) to 23 s (32 k-points, bands at 63 k-points) on 4 vCPUs, summing to 42 s.", "Our DFT code, HSE06 single point with band energies (8 atoms, 45 k-points, bands at 1 k-point): 48 s on 16 vCPUs (AMD EPYC).", "Our DFT code, r²SCAN DFPT Γ-point phonons, permittivity and Born charges with their ground state (8 atoms, 54 k-points, 250-point k-mesh for the density and further k-points of its own for the field's response): 3.9 min on 4 vCPUs (AMD EPYC 9R45).", "pydefect, finite-size charge corrections, 7 runs: 2 to 3 s each on 4 vCPUs, summing to 15 s.", "Its runs, timed or not, include those on the perfect crystal, and any on an element, but not those behind its hull of competing phases."]}}